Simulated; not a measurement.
{"formula": "KNiPS4", "space_group": "P4_2/mnm", "property": "dielectric response", "method": {"name": "r²SCAN perturbation theory for the field, and r²SCAN+rVV10 finite displacements for the vibrations, at 0 K", "program": "dft", "known_error": "In our tests against measurements, in r²SCAN, electronic permittivities under 5, in transition metals' compounds, were typically 10% off (4 crystals), and static ones under 20 were 4% off (85, mostly measured at room temperature)."}, "notes": ["In our tests on crystals that have gaps under 1.5 eV and no Pb or Bi, the electronic permittivity was up to 40% off.", "The indices and the reflectance, at normal incidence, hold well below the gap and above the vibrations, and the polarisability is by Clausius and Mossotti's relation. A single permittivity is a mean over directions, and the single index and the reflectance follow from the mean electronic permittivity. The principal indices are listed lowest first, and the birefringence is their spread.", "Tensors have x along a and y in the plane of a and b, and a Born tensor is that of the atom at its site's listed position, with a row for each direction of the field. An element's sites are numbered in the structure's order.", "The listed frequencies are harmonic, at Γ and transverse, with each degenerate set given once. Stability away from Γ wasn't calculated.", "The remaining notes are on the crystal's structure and ground state.", "The gap in r²SCAN+rVV10 is typically 20 to 30% too narrow, by our tests."], "caution": "Some of these results are doubtful; see the notes after them.", "values": {"static_permittivity": 5.72, "electronic_permittivity": 4.2, "ionic_permittivity": 1.52, "refractive_index": 2.05, "principal_refractive_indices": [1.822, 2.156, 2.156], "birefringence": 0.334, "reflectance_below_the_gap": 0.119, "electronic_polarisability_Å3_per_formula_unit": 22.1, "static_permittivity_tensor": [[6.43, 0, 0], [0, 6.43, 0], [0, 0, 4.3]], "electronic_permittivity_tensor": [[4.65, 0, 0], [0, 4.65, 0], [0, 0, 3.32]], "born_charges_e": [{"site": "K", "mean": 1.21, "tensor": [[1.17, 0.13, 0], [-0.13, 1.17, 0], [0, 0, 1.3]]}, {"site": "Ni1", "mean": -0.05, "tensor": [[-0.06, 0.21, 0], [0.21, -0.06, 0], [0, 0, -0.03]]}, {"site": "Ni2", "mean": 0.02, "tensor": [[0.11, -0.17, 0], [-0.17, 0.11, 0], [0, 0, -0.15]]}, {"site": "P", "mean": 2.52, "tensor": [[3.19, 1.96, 0], [1.96, 3.19, 0], [0, 0, 1.18]]}, {"site": "S1", "mean": -0.96, "tensor": [[-1.13, -0.39, 0], [-0.39, -1.25, 0], [0, 0, -0.48]]}, {"site": "S2", "mean": -0.91, "tensor": [[-1.0, -0.56, 0.06], [-0.56, -1.0, 0.06], [0.11, 0.11, -0.72]]}], "infrared_active_frequencies_cm-1": [35, 76, 81, 100, 106, 123, 164, 169, 171, 249, 251, 267, 347, 355, 360, 366, 424, 560, 567, 596], "permittivity_that_each_adds": [0.0, 0.01, 0.06, 0.51, 0.02, 0.18, 0.0, 0.0, 0.04, 0.01, 0.02, 0.34, 0.0, 0.03, 0.0, 0.02, 0.0, 0.03, 0.02, 0.21], "other_optical_frequencies_cm-1": [50, 60, 62, 67, 79, 81, 88, 89, 109, 121, 123, 125, 137, 157, 158, 162, 173, 204, 207, 207, 214, 216, 248, 274, 290, 291, 314, 315, 331, 334, 348, 434, 435, 552, 553, 558, 572, 605, 619], "highest_polar_longitudinal_frequency_cm-1": 618}, "structure": {"cell": {"a": 8.243, "c": 10.558}, "sites": [["K", "4d", 0, 0.5, 0.25], ["Ni", "2a", 0, 0, 0], ["Ni", "2b", 0, 0, 0.5], ["P", "4f", 0.2495, 0.2495, 0], ["S", "8i", 0.2337, 0.4969, 0], ["S", "8j", 0.1354, 0.1354, 0.1463]], "relaxed_in": "r²SCAN+rVV10", "starting_structure": "a calculated one from the Materials Project"}, "ground_state": {"method": "r²SCAN+rVV10", "program": "dft", "energy_above_hull_meV_per_atom": 19, "magnetic_order": "none"}, "notes_on_the_results": {"notes": ["The least direct gap is only 1.22 eV in r²SCAN+rVV10, whose gaps are usually too narrow, so the electronic permittivity and the figures that grow with it may be too large. In our tests r²SCAN's ε∞ was 7% above measurement in GaAs, but 29% in Cu₂O, whose band edge has d states.", "Of the 1.52 that the ions add to the mean permittivity, 0.51 comes from the vibration at 100 cm⁻¹ (kinetic energy 76% K and 16% Ni), 0.34 from that at 267 cm⁻¹ (71% S and 23% P) and 0.21 from that at 596 cm⁻¹ (60% P and 39% S). The polar vibrations' mean frequency, weighted by what each adds and taken over inverse squares, is 135 cm⁻¹.", "The lowest optical vibration's kinetic energy is 56% S, 27% Ni and 15% P, and the highest one's 62% P and 38% S.", "The structure's symmetry forbids piezoelectricity."]}, "run_times": {"this_property": ["r²SCAN+rVV10 finite-difference Γ-point phonons with their ground state (28 atoms, 36 k-points): 6.0 min on 16 vCPUs (Intel Xeon).", "r²SCAN DFPT permittivity and Born charges with their ground state (28 atoms, 36 k-points, further k-points of its own for the field's response): 36 s on 16 vCPUs (AMD EPYC).", "Together these used 1.7 vCPU-hours."]}}